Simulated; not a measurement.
{"formula": "CdZnO2", "space_group": "P-4m2", "property": "spin–orbit splittings at the band edges", "method": {"name": "r²SCAN with spin–orbit coupling", "program": "dft", "known_error": "In our tests on 11 semiconductors with no atom heavier than tellurium, r²SCAN's split-off energies were typically 5% under the measured ones (in Carrier and Wei, arXiv:cond-mat/0403409), while its gaps are usually too narrow, and its spin splittings have had only one test against measurement (Sakano et al., arXiv:1205.3005)."}, "notes": ["The bands, and so the gap, were made self-consistent with spin–orbit coupling, with no atom moved.", "The remaining notes are on the crystal's structure and ground state.", "The gap of an oxide of Zn, Cd, In or tetravalent Sn in r²SCAN is often half the real one."], "caution": "Some of these results are doubtful; see the notes after them.", "structure": {"cell": {"a": 3.363, "c": 4.9}, "sites": [["Cd", "1a", 0, 0, 0], ["Zn", "1c", 0.5, 0.5, 0.5], ["O", "2g", 0, 0.5, 0.2851]], "relaxed_in": "r²SCAN", "starting_structure": "a calculated one from the Alexandria database"}, "values": {"r²SCAN_gap_without_the_coupling_eV": 0.37, "r²SCAN_gap_with_the_coupling_eV": 0.35, "valence_top_at": "Γ", "conduction_bottom_at": "Γ", "valence_spin_splitting_meV": 0, "valence_spin_splitting_coefficient_α_eV_Å": "under 0.05", "conduction_spin_splitting_meV": 0, "conduction_spin_splitting_coefficient_α_eV_Å": 0.07}, "ground_state": {"method": "r²SCAN", "program": "dft", "energy_above_hull_meV_per_atom": 74, "magnetic_order": "none"}, "notes_on_the_results": {"notes": ["r²SCAN's gap with the coupling, 0.35 eV, is well under HSE06's with spin–orbit coupling, 1.43, which can make the spin splittings many times too large.", "Without the coupling, the valence edge at Γ has three levels within 152 meV. With it, the second pair of levels there lies 32 meV lower than the first, and the third 171 meV lower. The closest fit to one threefold level has a split-off energy of 44 meV. That doesn't count as a value, since unrelated levels can fit so small an energy by chance.", "Without the coupling, the conduction edge isn't a threefold level that lies clear of the other bands, so it gets no split-off energy.", "Spins at the valence edge: the band's two branches lie within 1 meV of each other. Near Γ they have no splitting that is linear in k, or one with a coefficient under 0.05 eV Å.", "Spins at the conduction edge: the band's two branches lie within 1 meV of each other. Near Γ they part by 2αk, with a linear coefficient α of 0.07 eV Å across [0 0 1] and next to nothing along it. The spins turn the opposite way to k as k goes round the point, in Dresselhaus's pattern. Their component along any one axis makes up at most 50% of their squared length, with each direction of k weighted by its splitting squared. By the same measure, Rashba's pattern makes up 0%.", "The remaining notes are on the crystal's structure and ground state.", "Another structure of this formula, one from Alexandria in space group Pna2_1, lies 33 meV per atom below the crystal."]}, "run_times": {"this_property": ["r²SCAN+SOC single point with band energies (4 atoms, 256 k-points, with a search for the band edges over many further k-points): 14 s on 4 vCPUs (AMD EPYC)."]}}